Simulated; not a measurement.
{"material": "amorphous C₅₁Si₄₀N₉ at 2.881 g/cm³", "family": "covalent amorphous films", "design": {"base": "C", "second": "N", "second_percent": 9, "third": "Si", "third_percent": 40, "fourth": null, "fourth_percent": 0, "packing": 105}, "nominal_atomic_percent": {"C": 51.0, "N": 9.0, "Si": 40.0}, "method": "One cell of this glass, which learned potentials quenched from the melt and DFT then relaxed. One cell's values scatter about the glass's. Springs hindered gas molecules from forming while it was hot, and where there is Si they also hinder any O from bonding to C or H. The density is an input. So fast a quench leaves far more dangling bonds than a real film has, and the composition may really crystallise or unmix. VASP then calculated the cells in r²SCAN+rVV10 at one k-point, without spin. A cell counts as relaxed if no force is over 0.15 eV/Å. A learned potential proposes how the ions follow a strain or a field, and directions in which it slides are pinned. That can leave one cell's modulus a fifth too high. The moduli are Voigt's averages, an upper bound. Neighbours are counted within 0.4 Å of the sum of their covalent radii but not across four-membered rings, and their means are over the atoms other than hydrogen. The mean bond length averages each kind of bond's median, and leaves out bonds to hydrogen. The formation energy is from the elements' crystals and molecules, whose runs had their own cutoff and k-meshes, with no correction. The electrons' responses are plain r²SCAN's. The spectrum is of independent electrons on a finer mesh, with the empty bands raised by HSE06's shift. The index is at 633 nm, from ε∞ in a finite field, with that spectrum's dispersion. A defect's absorption can pull a cell's index below √ε∞.", "check_against_measurements": {"summary": "Against measurements on deposited films, at their measured densities, this method's mean error, and its root-mean-square error in a change, were: Young's modulus 15% high and 31% (9 cases, and 4 with no value); index 31% high and 76% (10 cases, and 7 with no value); dielectric constant κ 4% low and 23% (13 cases, and 1 with no value). Over amorphous materials of all sorts, they were 1% high and 2% for 50 bond lengths, and 1% high and 13% for 53 coordination numbers. The index did no better than predicting no change. No formation energy or thermal conductivity was compared.", "properties": {"Young's modulus": {"bar": "missed, with an error in a change of 31%, against a bar of 22% and 143% for predicting no change", "least_change_taken_as_resolved": "37%"}, "dielectric constant κ": {"bar": "missed, with an error in a change of 23%, against a bar of 15% and 40% for predicting no change", "least_change_taken_as_resolved": "27%"}, "mean bond length": {"bar": "missed, with an error in a change of 2.7% among films, against a bar of 2% and 22% for predicting no change", "least_change_taken_as_resolved": "4%"}, "mean coordination number": {"bar": "missed, with an error in a change of 13% (15% among films), against a bar of 10% and 69% for predicting no change", "least_change_taken_as_resolved": "17%"}}, "failed": {"refractive index": "an error in a change of 76%, against a bar of 3.5% and 18% for predicting no change"}}, "atoms_in_the_cell": {"C": 50, "N": 8, "Si": 39}, "density_g_per_cm3": 2.881, "youngs_modulus_gpa": 290.583, "mean_coordination": 3.732, "mean_bond_length_angstrom": 1.815, "formation_energy_ev_per_atom": 0.151, "pressure_gpa": 0.833, "bulk_modulus_gpa": 170.372, "shear_modulus_gpa": 119.509, "failures": [], "structure_from_the_learned_potential": {"cubic_cell_side_angstrom": 10.138, "positions_angstrom": {"C": [[5.895, 4.604, 9.206], [4.931, 4.996, 6.89], [9.095, 2.674, 2.478], [0.057, 0.838, 0.013], [3.026, 3.911, 9.444], [9.638, 1.735, 5.309], [7.273, 1.731, 10.043], [1.69, 1.869, 7.483], [7.797, 5.24, 2.255], [5.643, 3.395, 2.586], [4.547, 3.505, 6.748], [5.389, 3.76, 1.243], [7.368, 5.295, 0.856], [8.291, 7.138, 4.521], [2.491, 9.118, 7.274], [2.27, 2.875, 4.728], [0.539, 5.664, 7.796], [1.477, 4.696, 7.148], [3.11, 8.62, 5.994], [1.806, 4.319, 2.138], [7.304, 7.213, 7.079], [3.043, 1.609, 1.466], [9.264, 5.569, 2.318], [9.524, 8.338, 1.518], [4.57, 1.016, 5.575], [1.829, 0.302, 4.417], [3.983, 7.01, 9.384], [1.067, 6.784, 8.763], [2.393, 9.04, 1.147], [5.307, 7.68, 9.209], [7.926, 0.115, 3.059], [5.942, 0.08, 7.572], [8.323, 5.921, 9.953], [6.535, 0.953, 0.997], [5.433, 1.122, 6.631], [4.579, 3.157, 3.414], [1.21, 7.312, 3.465], [8.666, 1.866, 6.257], [4.135, 7.642, 6.554], [7.771, 9.058, 9.498], [5.772, 2.555, 7.068], [8.817, 1.42, 7.616], [5.342, 0.063, 0.595], [0.847, 0.114, 3.483], [7.197, 0.617, 2.106], [8.352, 7.336, 6.007], [1.285, 6.302, 0.103], [2.804, 5.79, 4.832], [10.084, 7.88, 8.624], [6.216, 4.623, 0.479]], "N": [[6.491, 7.934, 1.973], [8.013, 4.356, 7.428], [0.16, 4.776, 4.5], [3.734, 6.706, 2.089], [7.29, 4.166, 4.719], [5.504, 6.519, 4.205], [4.363, 9.204, 3.285], [10.003, 3.447, 9.626]], "Si": [[4.747, 0.591, 9.022], [7.999, 8.389, 2.777], [3.896, 10.044, 1.798], [1.567, 4.472, 0.276], [9.048, 2.238, 0.612], [9.835, 6.343, 3.865], [4.055, 2.799, 0.35], [2.577, 0.436, 8.259], [1.867, 0.518, 0.338], [0.155, 1.828, 8.531], [5.675, 8.273, 7.481], [7.439, 3.554, 3.07], [9.206, 4.753, 8.617], [7.427, 3.257, 6.216], [0.98, 8.769, 2.394], [1.287, 1.597, 5.649], [2.875, 7.283, 0.678], [9.406, 1.172, 3.59], [3.602, 9.836, 4.724], [2.666, 3.44, 7.698], [1.83, 7.405, 5.218], [8.19, 7.42, 8.76], [10.072, 7.294, 6.77], [4.42, 6.149, 5.56], [7.538, 0.482, 8.51], [5.025, 7.59, 2.909], [7.054, 5.797, 4.034], [6.622, 5.419, 7.675], [4.246, 5.257, 8.775], [2.492, 5.966, 3.037], [2.833, 7.512, 8.028], [9.523, 9.211, 9.991], [2.812, 2.913, 2.872], [1.608, 4.497, 5.366], [0.1, 4.122, 2.872], [9.735, 6.585, 0.907], [6.058, 2.752, 8.955], [4.088, 2.725, 5.11], [6.256, 8.575, 0.327]]}}, "structure_relaxed_by_dft": {"cubic_cell_side_angstrom": 10.138, "positions_angstrom": {"C": [[5.913, 4.662, 9.224], [4.943, 4.99, 6.886], [9.105, 2.676, 2.466], [0.068, 0.833, 0.019], [3.044, 3.959, 9.459], [9.658, 1.786, 5.336], [7.263, 1.697, 10.046], [1.744, 1.846, 7.489], [7.807, 5.263, 2.267], [5.662, 3.413, 2.601], [4.529, 3.503, 6.77], [5.396, 3.818, 1.267], [7.389, 5.327, 0.887], [8.302, 7.164, 4.516], [2.483, 9.045, 7.275], [2.278, 2.906, 4.711], [0.508, 5.673, 7.793], [1.54, 4.763, 7.14], [3.084, 8.611, 5.948], [1.808, 4.333, 2.124], [7.275, 7.171, 7.094], [3.065, 1.629, 1.466], [9.274, 5.587, 2.328], [9.526, 8.359, 1.509], [4.537, 1.021, 5.586], [1.807, 0.317, 4.409], [3.938, 7.075, 9.339], [1.016, 6.775, 8.78], [2.393, 9.061, 1.142], [5.116, 8.022, 9.173], [7.895, 0.153, 3.131], [5.956, 0.053, 7.527], [8.329, 5.916, 9.976], [6.524, 0.946, 1.016], [5.401, 1.113, 6.651], [4.587, 3.189, 3.414], [1.221, 7.324, 3.43], [8.672, 1.829, 6.282], [4.157, 7.656, 6.49], [7.764, 9.05, 9.501], [5.732, 2.527, 7.118], [8.829, 1.353, 7.628], [5.342, 0.083, 0.641], [0.798, 0.126, 3.494], [7.158, 0.664, 2.166], [8.356, 7.333, 6.018], [1.274, 6.319, 0.123], [2.836, 5.8, 4.776], [10.063, 7.879, 8.645], [6.213, 4.658, 0.497]], "N": [[6.513, 7.935, 1.979], [8.02, 4.326, 7.431], [0.185, 4.801, 4.498], [3.751, 6.729, 2.059], [7.318, 4.153, 4.723], [5.524, 6.51, 4.188], [4.373, 9.203, 3.289], [10.014, 3.422, 9.609]], "Si": [[4.735, 9.995, 9.003], [8.039, 8.445, 2.764], [3.876, 10.051, 1.817], [1.589, 4.505, 0.281], [9.043, 2.218, 0.592], [9.843, 6.368, 3.871], [4.116, 2.797, 0.321], [2.592, 0.395, 8.249], [1.884, 0.541, 0.343], [0.165, 1.792, 8.522], [5.708, 8.269, 7.357], [7.473, 3.546, 3.071], [9.213, 4.729, 8.628], [7.405, 3.204, 6.231], [0.977, 8.795, 2.384], [1.315, 1.634, 5.646], [2.862, 7.314, 0.656], [9.355, 1.208, 3.649], [3.589, 9.848, 4.711], [2.668, 3.448, 7.726], [1.839, 7.379, 5.18], [8.198, 7.423, 8.762], [10.069, 7.25, 6.785], [4.433, 6.13, 5.535], [7.516, 0.484, 8.522], [5.037, 7.588, 2.907], [7.081, 5.807, 4.048], [6.632, 5.373, 7.651], [4.25, 5.297, 8.78], [2.497, 5.976, 2.993], [2.75, 7.368, 7.957], [9.525, 9.212, 9.998], [2.814, 2.949, 2.858], [1.645, 4.538, 5.351], [0.107, 4.139, 2.871], [9.744, 6.604, 0.922], [5.976, 2.748, 9.012], [4.089, 2.739, 5.122], [6.283, 8.618, 0.383]]}}, "run_times": ["melt and quenches on learned NEPs in LAMMPS, and an anneal on PET-MAD-S 1.6, 6 runs (97 to 103 atoms): 2,585 to 5,963 s each on 4 vCPUs (AMD EPYC, Intel Xeon).", "r²SCAN+rVV10 relaxation in VASP, 6 runs (97 to 103 atoms): 275 to 512 s each on 16 vCPUs (AMD EPYC).", "r²SCAN response to a field in VASP, with no result, 2 runs: 47 to 49 s each on 16 vCPUs (AMD EPYC).", "r²SCAN+rVV10 elastic constants in VASP, 6 runs (97 to 103 atoms): 578 to 1,117 s each on 16 vCPUs (AMD EPYC).", "HSE06 levels in VASP, 4 runs (97 to 103 atoms): 46 to 125 s each on 16 vCPUs (AMD EPYC, Intel Xeon).", "r²SCAN optical spectrum in VASP, 4 runs (97 to 103 atoms): 262 to 653 s each on 16 vCPUs (AMD EPYC, Intel Xeon).", "r²SCAN response to a field in VASP, 2 runs (97 to 103 atoms): 964 to 1,811 s each on 16 vCPUs (AMD EPYC).", "r²SCAN+rVV10 force constants in VASP, with no result: 394 s on 16 vCPUs (AMD EPYC).", "r²SCAN+rVV10 force constants in VASP (103 atoms): 861 s on 16 vCPUs (Intel Xeon)."]}